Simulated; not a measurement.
{"formula": "Sr2RuIrO6", "space_group": "R-3", "property": "Mössbauer parameters", "of": {"nucleus": "99Ru"}, "method": {"name": "r²SCAN", "program": "dft", "known_error": "In our tests its isomer shifts missed 11 measured ones by 0.06 mm/s on average, of a range of 1.9."}, "notes": ["The parameters are for atoms at rest. Velocities are for the γ ray of 89.4 keV. The coupling is eQVzz, for the excited level's tabulated quadrupole moment Q of +231 mb (Stone, IAEA, INDC(NDS)-0833, 2021).", "The hyperfine field rests on the calculated magnetic order, leaves out its orbital and dipolar parts, which can be as large, and isn't given as a value. In our tests on two oxides, with parallel spins, it was 0.9 and 2.9 times the measured one.", "The isomer shift is against Ru metal, from the density at the nucleus by a straight line that is fitted to the measured shifts of 11 sites. Four of those are complex ions, which we calculated in salts of our own choice. We haven't compared this nucleus's calculated couplings with measured ones.", "Spin–orbit coupling is left out, which can move the gradients at and beside Ir. In our tests it moved some heavy elements' by next to nothing, and Bi's in Bi₂Se₃ by over half.", "The gradients are those of the magnetic state, whose order, uneven filling of the orbitals or slight distortion can give a site a gradient or an asymmetry that the structure's symmetry forbids.", "The gradient at Ru depends on how its open d shell is filled, which spin–orbit coupling, left out here, can change. In our tests on four salts of Fe with nearly degenerate d orbitals, the splittings were mostly 1.6 to 3 times too large.", "The remaining notes are on the crystal's structure and ground state.", "The magnetic orders were compared without spin–orbit coupling, which is strong on Ru and Ir, and can change which is lowest.", "r²SCAN can choose the wrong magnetic order, or give one to a crystal that really has none."], "caution": "The crystal's structure or ground state is in some doubt; see the notes after the results.", "structure": {"cell": {"a": 5.638, "c": 13.304}, "sites": [["Sr", "6c", 0, 0, 0.2506], ["Ru", "3a", 0, 0, 0], ["Ir", "3b", 0, 0, 0.5], ["O", "18f", 0.0054, 0.4385, 0.7496]], "relaxed_in": "r²SCAN", "starting_structure": "a calculated one from the Alexandria database"}, "values": {"sites": {"Ru": {"isomer_shift_mm_per_s": -0.23, "quadrupole_coupling_mm_per_s": -0.04, "Vzz_1e21_V_per_m2": -0.56, "asymmetry": 0, "Vzz_axis": "along c", "contact_hyperfine_field_T": null}}}, "ground_state": {"method": "r²SCAN", "program": "dft", "energy_above_hull_meV_per_atom": 26, "magnetic_order": "ferromagnetic"}, "notes_on_the_results": {"notes": ["At Ru the calculation gives a contact hyperfine field of −38.7 T, counted as positive along the crystal's net spin moment.", "By Löwdin's projections, Ru's d orbitals hold 6.14 electrons, and dxy + dx²−y² − (dxz + dyz)/2 − dz² is −0.07, with z along the axis of Vzz. These counts move charge from anions to cations, so they compare only between sites with like neighbours, and to about 0.03 electron. A positive imbalance makes Vzz more positive, but uneven p orbitals, which aren't counted, often outweigh it.", "The remaining notes are on the crystal's structure and ground state.", "Without a U, the gap in r²SCAN of a compound with moments on an open d shell can be several times too narrow."]}, "run_times": {"this_property": ["r²SCAN single point with electric field gradients (10 atoms, 8×8×8 k-mesh, spin-polarised): 16 s on 16 vCPUs (AMD EPYC).", "r²SCAN single point (10 atoms, 8×8×8 k-mesh, spin-polarised): 23 s on 16 vCPUs (AMD EPYC).", "Together these used 10 vCPU-minutes."]}}